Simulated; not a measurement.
{"formula": "Zr", "space_group": "P6_3/mmc", "property": "relaxed structure and ground state", "method": {"name": "r²SCAN+D3", "program": "dft", "in_general": "The crystal is relaxed with density functional theory in a plane-wave PAW code, using r²SCAN+D3, with spin. That is r²SCAN, a meta-GGA functional, with the D3(BJ) correction for dispersion forces. DFT starts from a learned potential's guess (PET-MAD or PET-OMat) where that lies near the starting structure, and from the starting structure too where the guess goes far. A few collinear magnetic orders are tried wherever a moment survives, and the relaxation keeps the starting symmetry unless such an order lowers it. All this is at 0 K, for perfectly ordered crystals, without zero-point energy, spin–orbit coupling or a Hubbard U. D3 adds an attraction between pairs of atoms, whose strength goes by their elements and their numbers of neighbours. It is used with Becke–Johnson damping and without its three-body term. D4 has one, but its pair terms differ too, since they depend on charges and have other fitted numbers. In the binding between layers, chains or molecules, that difference outweighed the triples in about half of 38 crystals that we compared. For some elements the pairs' strength can change abruptly with the number of neighbours, which put steps of up to 75 meV per atom in the energies of their measured crystals as we scaled the cells. Such steps turned up with Cr, Mn, Fe, Co, Ni, Ge, Mo, Tc, Ru, Pd, In, Sn, W, Re, Tl and Pb, though seldom with some of them."}, "values": {"volume_Å3_per_atom": 23.08, "density_g_per_cm3": 6.56, "formation_energy_eV_per_atom": 0.016, "band_gap_eV": 0.0, "magnetic_order": "none"}, "structure": {"cell": {"a": 3.225, "c": 5.125}, "sites": [["Zr", "2c", "1/3", "2/3", 0.25]], "relaxed_in": "r²SCAN+D3", "starting_structure": "a measured one from the Crystallography Open Database", "before_relaxation": {"space_group": "P6_3/mmc", "cell": {"a": 3.232, "c": 5.147}, "sites": [["Zr", "2c", "1/3", "2/3", 0.25]]}}, "measured": ["Measured at an unlisted temperature: a = 3.232 Å and c = 5.147 Å (Wyckoff, Crystal Structures, volume 1, 1963; COD 9008523). The relaxed volume is 0.9% smaller."], "notes_on_the_results": {"notes": ["Relaxed Zr: space group P6_3/mmc, 2 atoms in the primitive cell, 23.08 Å³ per atom, 6.56 g/cm³", "Neighbours: Zr has 12 Zr (6 at 3.17 and 6 at 3.22 Å) [anticuboctahedron].", "Formation energy: 0.016 eV per atom, from ω-Zr (space group P6/mmm; r²SCAN+D3 puts this form 16 meV per atom lower than hcp Zr).", "Magnetism: no moments. No lower state came from starting with parallel spins.", "Band gap (r²SCAN+D3): none, so it is a metal. The density of states at the Fermi level, averaged over about 0.1 eV, is 0.76 per eV per atom."]}, "run_times": {"this_calculation": ["r²SCAN+D3 single point, 3 runs (2 atoms): from 2 s (245 k-points, spin-polarised) to 8 s (1,352 k-points, spin-polarised, light settings) on 4 vCPUs (AMD EPYC), summing to 12 s.", "r²SCAN+D3 relaxation, 2 runs (2 atoms, 5 steps): 9 s (2,250 k-points) and 14 s (5,733 k-points) on 4 vCPUs (AMD EPYC).", "r²SCAN+D3 single point with band energies (2 atoms, 1,152 k-points, bands at 326 k-points): 5 s on 4 vCPUs (AMD EPYC).", "s-dftd3, D3 dispersion energies at several volumes (2 atoms): 1 s on 4 vCPUs (AMD EPYC).", "Together these used 2.7 vCPU-minutes."]}}